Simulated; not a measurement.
{"formula": "TaFeB3", "space_group": "Cmcm", "property": "magnetocrystalline anisotropy and orbital moments", "method": {"name": "r²SCAN with spin–orbit coupling, in the projected form, by second variation, summed by tetrahedra", "program": "dft", "known_error": "On 20 ferromagnetic metals in our tests, given their measured structures and orders, it had the measured easy direction for 16 and the anisotropy constant within a factor of two for 10, but another order can reverse its sign. r²SCAN has no unique form for spins that can tilt. On 60 random magnets with small cells, in the DFT code but with smearing, older PAW data and coarser k-meshes, the spin–orbit part in its multicollinear form, which we trust less, differed from the projected form's by a median of 21%, and had the other sign for 6. In the projected form, second variation came within 10% of self-consistent runs for 56 of the 58 of those that had both."}, "notes": ["With so heavy an element, second variation can be a third off a self-consistent result.", "The anisotropy is for 0 K, and includes the dipolar energy. We haven't tested the orbital moments against measurements.", "The remaining notes are on the crystal's structure and ground state.", "r²SCAN puts the magnetic metals Cr, Fe and Co too low in energy beside many of their compounds, so one that has been made can seem unstable, most of all where that element is among its competing phases.", "r²SCAN can give a metal moments that are too large, or that the real one lacks, and can choose the wrong order."], "caution": "The crystal's structure or ground state is in some doubt; see the notes after the results.", "structure": {"cell": {"a": 3.223, "b": 17.946, "c": 3.025}, "sites": [["Ta", "4c", 0, 0.0758, 0.25], ["Fe", "4c", 0, 0.7962, 0.25], ["B", "4c", 0, 0.3721, 0.25], ["B", "4c", 0, 0.4744, 0.25], ["B", "4c", 0, 0.6807, 0.25]], "relaxed_in": "r²SCAN", "starting_structure": "a calculated one from the Open Quantum Materials Database"}, "values": {"anisotropy_constant_MJ_per_m3": 0.16, "anisotropy_energy_meV_per_magnetic_atom": 0.045, "easy_axis": "[1 0.02 0]", "hard_axis": "[3 −4 0]", "direction_is_clear_of_the_k_point_error": true, "orbital_moments_μB": {"spins along [1 0.02 0]": {"Ta": -0.007, "Fe": 0.047}, "spins along c": {"Ta": 0.002, "Fe": 0.043}}}, "ground_state": {"method": "r²SCAN", "program": "dft", "energy_above_hull_meV_per_atom": 37, "magnetic_order": "antiferromagnetic"}, "notes_on_the_results": {"notes": ["In the calculated order, spins are opposed in half of the Fe–Fe pairs at 2.76 Å and in none at 3.02 Å. The real crystal's pattern can be another.", "Spin–orbit coupling is added to the collinear state by second variation. In r²SCAN the spin moments within atomic spheres are Fe ±1.72 μB.", "The easiest direction is [1 0.02 0]. Spins along c cost 0.045 meV per magnetic atom more, and along [3 −4 0], the hardest, 0.193. The barrier between the first two is K = 0.164 MJ/m³, to within about 0.037 from the k-points and how they are summed. The order has less symmetry than the crystal, and this is for the domain whose spins are reversed by the shortest step along [1 −1 0] and kept by that along [110].", "In meV per magnetic atom, the energy along c less that along [1 0.02 0] is made of +0.066 from spin–orbit coupling in second variation with smearing, +0.003 from removing the smearing and −0.024 from the dipolar fields between the atoms (without a sample's shape). Half the change in each element's spin–orbit energy is Ta +0.107, Fe −0.030, B −0.001. That splits what two elements cause together equally between them, and would add up to the first part if second order were exact.", "Orbital moments are means over a site's atoms, projected on orthogonalised (Löwdin) atomic orbitals, in second variation, and positive where parallel to the atom's spin.", "The dipolar part is summed over the spin density of the run without spin–orbit coupling. It leaves out each atom's field on itself, taking an atom to be all the points that lie nearest to it. With touching spheres as the atoms, it would be −0.025 meV per magnetic atom, in place of −0.024.", "In its projected form, r²SCAN sees the spin density only along the direction that is being tested, so a tilt of the spins away from that direction has no exchange field.", "The finest k-mesh has 1,728 points. The directions' energies are summed on it by tetrahedra, which have no smearing but converge more slowly with the k-mesh. The density, the spin and orbital moments and the elements' shares have a Gaussian smearing of 0.1 eV. The PAW data and the cutoff, of 561 eV, are the defaults of the DFT code.", "The remaining notes are on the crystal's structure and ground state.", "In its magnetic order, a distortion shifts atoms by up to 0.01 Å, which is averaged out in the structure that is given."]}, "run_times": {"this_property": ["r²SCAN single point (20 atoms, 216 k-points, spin-polarised): 18 s on 8 vCPUs (Intel Xeon).", "NumPy and SciPy, dipolar sum over the spin density: 4 s on 8 vCPUs (Intel Xeon).", "r²SCAN single point with force-theorem magnetic anisotropy, continued from the converged state (20 atoms, 216 k-points, 1,728-point k-mesh for the non-self-consistent bands, spin-polarised): 4.5 min on 8 vCPUs (Intel Xeon).", "Together these used 39 vCPU-minutes."]}}